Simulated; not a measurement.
{"formula": "Mg3Ga", "space_group": "P6_3/mmc", "property": "relaxed structure and formation energy", "method": {"name": "r²SCAN", "program": "dft", "known_error": "On alloys and other crystals with few anions or none in our tests, it missed measured formation enthalpies by 0.05 eV per atom and volumes by 1.5% on average. Its competing phases and elements may have used any of our builds. Put on one zero, their energies agreed within 0.13 meV per atom in nine of ten, but about one magnetic run in fifty ended in another state."}, "notes": ["A learned potential took the relaxation's first steps, and DFT finished it. No distortion of lower symmetry was looked for, except any that an order of spins or orbitals brings, so the crystal may be unstable against one.", "The hull is built from a list of measured and predicted phases of these elements, in the same method. Most of those were relaxed by a learned potential and then loosely by DFT, which in a few left the potential's cell as it was.", "The states at the Fermi level are averaged over about 0.1 eV.", "The formation energy is relative to hcp Mg and α-Ga.", "The relaxed crystal is itself among the listed phases, one from the Materials Project."], "structure": {"cell": {"a": 6.109, "c": 4.955}, "sites": [["Mg", "6h", 0.8303, 0.6606, 0.25], ["Ga", "2c", "1/3", "2/3", 0.25]], "relaxed_in": "r²SCAN", "before_relaxation": {"source": "a calculated one from the Alexandria database", "space_group": "P6_3/mmc", "cell": {"a": 6.183, "c": 4.956}, "sites": [["Mg", "6h", 0.8309, 0.6618, 0.25], ["Ga", "2c", "1/3", "2/3", 0.25]]}}, "values": {"formation_energy_eV_per_atom": -0.088, "energy_above_hull_meV_per_atom": 36, "cohesive_energy_eV_per_atom": 2.08, "band_gap_eV": 0.0, "states_at_fermi_level_per_eV_per_atom": 0.42, "unenhanced_sommerfeld_coefficient_mJ_per_K2_per_mol_of_atoms": 0.99, "density_g_per_cm3": 2.96, "volume_Å3_per_atom": 20.02, "magnetic_order": "none", "dimensions_of_bonding": 3, "is_polar": false, "nearest_neighbours_Å": {"Mg–Mg": 3.0, "Mg–Ga": 3.02}, "neighbours": {"Mg": "8 Mg (2 at 3.00, 4 at 3.06 and 2 at 3.11 Å) and 4 Ga (2 at 3.02 and 2 at 3.05 Å) [anticuboctahedron]", "Ga": "12 Mg (6 at 3.02 and 6 at 3.05 Å) [anticuboctahedron]"}, "lowest_mixture_of_other_formulas": [{"formula": "Mg5Ga2", "space_group": "Ibam", "share_of_atoms": 0.875, "formation_energy_eV_per_atom": -0.142, "structure_is_from": "the Materials Project"}, {"formula": "Mg", "share_of_atoms": 0.125}], "energy_above_that_mixture_meV_per_atom": 36}, "notes_on_the_results": {"notes": ["Another structure of this formula, one built by analogy with a form of Mg₃In, in space group R-3m, lies 1 meV per atom below the crystal, which counts as a tie, and has nearly the same volume.", "No lower state came from starting with parallel or opposed spins."]}, "run_times": {"relaxation_and_ground_state": ["The learned potential PET-MAD, first guess at the structure, which DFT may not use (8 atoms): 9 s on 4 vCPUs (AMD EPYC).", "r²SCAN single point, 7 runs (8 atoms): from 6 s (288 k-points, light settings) to 28 s (252 k-points, spin-polarised, light settings) on 4 vCPUs (Intel Xeon), summing to 1.8 min.", "r²SCAN single point, 4 runs (16 atoms, spin-polarised, light settings): from 8 s to 14 s (both of those: 126 k-points) on 16 vCPUs (Intel Xeon), summing to 41 s.", "r²SCAN relaxation (8 atoms, 288 k-points, 8 steps): 22 s on 4 vCPUs (Intel Xeon).", "r²SCAN relaxation (8 atoms, 640 k-points, 4 steps): 12 s on 16 vCPUs (Intel Xeon).", "r²SCAN single point with band energies (8 atoms, 392 k-points, bands at 136 k-points): 20 s on 4 vCPUs (Intel Xeon).", "Together these used 25 vCPU-minutes."]}}